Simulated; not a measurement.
{"formula": "YRh3C", "space_group": "Pm-3m", "property": "Bader charges", "method": {"name": "r²SCAN, with Bader's analysis of the density", "program": "our DFT code", "known_error": "In our tests on over 100 crystals, our DFT code's and VASP's mean charges of an element differed by 0.01 e in the median, and by about 0.3 e at most, in perchlorates, where our DFT code's match a calculation with all the electrons."}, "notes": ["A Bader charge is not an oxidation state: in a salt it's usually smaller, and in an alloy it also counts how the atoms share the space.", "Our own script averages the atoms' charges, and gives any maximum of the density on a bond between two like atoms of a non-metal or metalloid to those atoms.", "Electrons between the atoms, as in an electride, count as an atom's unless the density has a maximum there."], "values": {"mean_charges_e": {"Y": 1.74, "Rh": -0.32, "C": -0.79}, "mean_basin_volumes_Å3": {"Y": 13.2, "Rh": 16.9, "C": 7.7}}, "structure": {"cell": {"a": 4.151}, "sites": [["Y", "1a", 0, 0, 0], ["Rh", "3c", 0, 0.5, 0.5], ["C", "1b", 0.5, 0.5, 0.5]], "relaxed_in": "r²SCAN", "starting_structure": "a calculated one from the Materials Project"}, "ground_state": {"method": "r²SCAN", "program": "our DFT code", "energy_above_hull_meV_per_atom": 8, "magnetic_order": "none"}, "run_times": {"this_property": ["Our DFT code, r²SCAN single point with Bader charges (5 atoms, 1,372 k-points): 5 s on 4 vCPUs (AMD EPYC)."]}}